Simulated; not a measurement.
{"formula": "Cs3UI2Cl6", "space_group": "C2/m", "property": "relaxed structure and formation energy", "method": {"name": "r²SCAN+U (U = 1 eV on uranium)", "program": "dft", "known_error": "On oxides and halides of Ce and uranium in our tests, it missed measured formation enthalpies by 0.04 eV per atom on average."}, "notes": ["A learned potential took the relaxation's first steps, and DFT finished it. No distortion of lower symmetry was looked for, except any that an order of spins or orbitals brings, so the crystal may be unstable against one.", "The values with spin–orbit coupling rest on a further run, with no atom moved and the spins started along c. All the others leave it out.", "The hull is built from a list of measured and predicted phases of these elements, in the same method. Most of those were relaxed by a learned potential and then loosely by DFT, which in a few left the potential's cell as it was.", "The energies of the metals with a U, and of O₂, F₂ and Cl₂, each have a shift that is fitted to measured formation enthalpies.", "A label such as Cs1 counts that element's sites, in the structure's order.", "The formation energy is relative to bcc Cs, uranium's fitted energy, solid I₂ and Cl₂'s fitted energy.", "Our list of phases has no other structure of this formula, so none was compared.", "The moments on uranium are the spins alone, without the orbital moment, which opposes the spin and is usually as large or larger. The real moments on uranium, and their order, may be quite different, or they may vanish.", "Uranium has no stable isotope, so this crystal is radioactive.", "Its two gaps alone don't show whether spin–orbit coupling has inverted the bands.", "The formation energy isn't corrected for spin–orbit coupling.", "In our tests on UO₂, CeO₂ and CeF₃, the gap in r²SCAN+U was about 1 to 3 eV too narrow (against the measured gaps in Chen and Kaltsoyannis, J. Phys. Chem. C 126, 11426, 2022; Lukens et al., Chemical Science, 2023; and Itoh et al., Journal of Luminescence, 2009).", "With spin–orbit coupling a gap in r²SCAN+U is usually too narrow, unless the bands are inverted, so it needn't be nearer the real one than the gap without.", "r²SCAN+U can choose the wrong magnetic order, or give one to a crystal that really has none."], "caution": "Some of these results are doubtful; see the notes after them.", "values": {"formation_energy_eV_per_atom": -1.924, "energy_above_hull_meV_per_atom": 98, "band_gap_eV": 0.87, "gap_is_direct": false, "least_direct_gap_eV": 0.89, "density_g_per_cm3": 3.47, "volume_Å3_per_atom": 43.94, "magnetic_order": "ferromagnetic", "kind_of_order_is_decided_in_this_method": false, "net_moment_μB_per_formula_unit": 1.0, "band_gap_with_spin_orbit_eV": 0.5, "dimensions_of_bonding": 3, "is_polar": false, "nearest_neighbours_Å": {"U–Cl": 2.52, "Cs–Cl": 3.58, "Cs–I": 3.72}, "neighbours": {"Cs1": "4 Cl at 3.58 Å and 2 I at 3.72 Å", "Cs2": "4 Cl (2 at 3.80 and 2 at 3.82 Å) and 4 I (2 at 3.86 and 2 at 3.98 Å) [CsCl₄I₄ hexagonal bipyramid]", "U": "6 Cl (2 at 2.52 and 4 at 2.55 Å) [UCl₆ octahedron]", "I": "5 Cs (1 at 3.72, 2 at 3.86 and 2 at 3.98 Å)", "Cl1": "1 U at 2.52 Å and 2 Cs at 3.82 Å", "Cl2": "1 U at 2.55 Å and 2 Cs at 3.58 and 3.80 Å"}, "lowest_mixture_of_other_formulas": [{"formula": "Cs2UCl6", "space_group": "P-3m1", "share_of_atoms": 0.75, "formation_energy_eV_per_atom": -2.285, "structure_is_from": "the Materials Project"}, {"formula": "CsI3", "space_group": "Pnma", "share_of_atoms": 0.167, "formation_energy_eV_per_atom": -0.958, "structure_is_from": "the Materials Project"}, {"formula": "CsI", "space_group": "Pm-3m", "share_of_atoms": 0.083, "formation_energy_eV_per_atom": -1.78, "structure_is_from": "the Materials Project"}], "energy_above_that_mixture_meV_per_atom": 98}, "structure": {"cell": {"a": 18.478, "b": 9.639, "c": 5.921, "beta": 89.32}, "sites": [["Cs", "2a", 0, 0, 0], ["Cs", "4f", 0.25, 0.25, 0.5], ["U", "2d", 0, 0.5, 0.5], ["I", "4i", 0.2011, 0, 0.988], ["Cl", "4i", 0.3902, 0, 0.2516], ["Cl", "8j", 0.0618, 0.3105, 0.2669]], "relaxed_in": "r²SCAN+U (U = 1 eV on uranium)", "before_relaxation": {"source": "a calculated one from the Alexandria database", "space_group": "C2/m", "cell": {"a": 18.903, "b": 9.77, "c": 5.989, "beta": 91.14}, "sites": [["Cs", "2a", 0, 0, 0], ["Cs", "4f", 0.25, 0.25, 0.5], ["U", "2d", 0, 0.5, 0.5], ["I", "4i", 0.1981, 0, 0.9807], ["Cl", "4i", 0.3922, 0, 0.2459], ["Cl", "8j", 0.0597, 0.3124, 0.2748]]}}, "notes_on_the_results": {"notes": ["The lowest orders that were compared lie within 1 meV per magnetic atom of each other, so in this method the crystal would order only below about 10 K, if at all, unless other pairs of spins couple more strongly.", "The magnetic order is undecided, since the lowest states are too close to rank with confidence.", "Occupations of the f shells' natural orbitals, out of 1 for each spin, with U = 1 eV on uranium: U, majority 1.00, 0.30, 0.25, 0.24, 0.08, 0.07 × 2 and minority 0.17, 0.16, 0.15, 0.07 × 3, 0.00. These 5f orbitals are found without spin–orbit coupling, which would mix them, so the real states are combinations of them.", "The electrons with a U may settle in several states, and this is the lowest that a search found in this cell.", "The band gap is indirect, from Γ to the zone-boundary point k = (1, 0, 0). Both edges of the gap belong to the majority spin. The least direct gap within one spin lies at the zone-boundary point k = (1, 0, 0). Here k is in the reciprocal axes of the conventional cell."]}, "run_times": {"relaxation_and_ground_state": ["The learned potential PET-OMat, first guess at the structure, which DFT may not use (12 atoms): 11 s on 4 vCPUs (AMD EPYC).", "r²SCAN+U single point, 9 runs (12 atoms): from 38 s (24 k-points, light settings) to 93 s (36 k-points, spin-polarised, light settings) on 4 vCPUs (Intel Xeon), summing to 10 min.", "r²SCAN+U single point, 7 runs (spin-polarised): from 24 s (24 atoms, 18 k-points, light settings) to 69 s (12 atoms, 96 k-points) on 16 vCPUs (Intel Xeon), summing to 5.3 min.", "r²SCAN+U search for the lowest filling of the orbitals, 2 runs (12 atoms, 9 k-points, spin-polarised, light settings): 40 s to 3.2 min each on 4 vCPUs (Intel Xeon).", "r²SCAN+U relaxation, 4 runs (spin-polarised): from 60 s (12 atoms, 36 k-points, 2 steps) to 5.4 min (24 atoms, 40 k-points, 2 steps) on 16 vCPUs (Intel Xeon), summing to 11 min.", "r²SCAN+U single point with band energies, 3 runs (12 atoms, spin-polarised): from 22 s (24 k-points, bands at 14 k-points) to 2.4 min (80 k-points, bands at 85 k-points) on 16 vCPUs (Intel Xeon), summing to 4.0 min.", "r²SCAN+U+SOC single point with band energies, 2 runs (12 atoms, 24 k-points): 91 s (bands at 14 k-points) and 15 min (with a search for the band edges over many further k-points) on 16 vCPUs (Intel Xeon).", "Together these used 11 vCPU-hours."]}}